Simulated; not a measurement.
{"material": "amorphous Zn₀.₇Y₀.₃O₀.₇N₀.₃ on 4H-SiC", "family": "amorphous insulators on GaN and silicon carbide", "design": {"channel": "4H-SiC", "host": "Zn", "guest": "Y", "share": 0.3, "nitrogen": 0.3}, "what": "one periodic stack of amorphous Zn₀.₇Y₀.₃O₀.₇N₀.₃ and 4H-SiC(0001), with two interfaces", "formula": "Y18Zn42C120H24N22O48Si120", "method": "Quenched from the melt with the learned potential PET-MAD, and partly relaxed in r²SCAN with the channel's inner planes held. The barriers use this stack's line-up, HSE06 edges for the channel, and dielectric-dependent PBE0 edges for the vibrating glass. The channel is two mirrored halves, whose backs are capped with hydrogen and face each other across a gap.", "check_against_measurements": {"summary": "Barriers for holes were compared with 18 photoemission values from three groups, mostly of simple oxides on GaN. A change of insulator within one group's values was 0.63 eV off, against 1.03 eV for predicting no change, but among the metal oxides alone it was hardly better than predicting no change. Barriers for electrons failed the same check (1.6 eV off, no better than no change), and oxynitrides, the interface's own dipole and the other properties are unchecked.", "properties": {"barrier for holes": {"bar": "missed, with an error in a change of 0.63 eV, where 0.5 was allowed and predicting no change gives 1.03", "least_change_taken_as_resolved": "0.65 eV"}}, "failed": {"barrier for electrons": "an error in a change of 1.63 eV, against a bar of 0.50 and 1.60 for predicting no change"}}, "caveats": ["The hybrid's gaps of these glasses can miss those of real films by about 2 eV either way. Silica's is 9.9 eV against a measured 8.9 (Afanas'ev and Stesmans, 2000), and MgO's barriers on GaN are 2.3 eV for holes and 0.1 for electrons, against a measured 1.2 and 2.8 (Supardan and colleagues, 2019)."], "caution": "Some of these results are doubtful; see the notes after them.", "quench_ps": 13.8, "barriers_ev": {"electrons": -1.644, "holes": 1.19}, "r2scan_gap_at_one_k_point_ev": 1.14, "largest_force_left_ev_angstrom": 0.093, "structure_from_learned_potential": {"lattice_angstrom": [[9.228, 5.328, 0.0], [-9.228, 5.328, 0.0], [0.0, 0.0, 48.752]], "sites_fractional": [["Si", 0.9988, 0.5013, 0.5631], ["Si", 0.1657, 0.8334, 0.562], ["Si", 0.9983, 0.0044, 0.5634], ["Si", 0.1669, 0.3364, 0.5618], ["Si", 0.3307, 0.6674, 0.5646], ["Si", 0.3302, 0.1682, 0.5613], ["Si", 0.4964, 0.4996, 0.5628], ["Si", 0.6636, 0.835, 0.5621], ["Si", 0.5006, 0.004, 0.5615], ["Si", 0.6636, 0.3353, 0.5618], ["Si", 0.8308, 0.6694, 0.5638], ["Si", 0.8343, 0.1697, 0.5611], ["C", 0.1653, 0.6669, 0.5499], ["C", 0.3317, 0.0008, 0.5492], ["C", 0.164, 0.168, 0.5491], ["C", 0.3326, 0.5033, 0.5494], ["C", 0.497, 0.8341, 0.5499], ["C", 0.4976, 0.3342, 0.5488], ["C", 0.6651, 0.668, 0.55], ["C", 0.8313, 0.001, 0.5493], ["C", 0.6674, 0.1698, 0.5488], ["C", 0.8325, 0.5032, 0.5503], ["C", 0.9984, 0.8353, 0.5504], ["C", 0.9997, 0.3362, 0.5492], ["Si", 0.1666, 0.6664, 0.5109], ["Si", 0.3329, 0.9999, 0.5105], ["Si", 0.166, 0.1668, 0.5105], ["Si", 0.3333, 0.5009, 0.5109], ["Si", 0.4991, 0.8328, 0.5109], ["Si", 0.4995, 0.3337, 0.5104], ["Si", 0.6664, 0.6668, 0.5109], ["Si", 0.833, 0.9999, 0.5106], ["Si", 0.6668, 0.1672, 0.5103], ["Si", 0.8334, 0.501, 0.511], ["Si", 0.9994, 0.8335, 0.5111], ["Si", 0.0001, 0.3342, 0.5105], ["C", 0.1667, 0.5, 0.4977], ["C", 0.3333, 0.8333, 0.4977], ["C", 0.1667, 1.0, 0.4977], ["C", 0.3333, 0.3333, 0.4977], ["C", 0.5, 0.6667, 0.4977], ["C", 0.5, 0.1667, 0.4977], ["C", 0.6667, 0.5, 0.4977], ["C", 0.8333, 0.8333, 0.4977], ["C", 0.6667, 1.0, 0.4977], ["C", 0.8333, 0.3333, 0.4977], ["C", 0.0, 0.6667, 0.4977], ["C", 0.0, 0.1667, 0.4977], ["Si", 0.1667, 0.5, 0.4588], ["Si", 0.3333, 0.8333, 0.4588], ["Si", 0.1667, 1.0, 0.4588], ["Si", 0.3333, 0.3333, 0.4588], ["Si", 0.5, 0.6667, 0.4588], ["Si", 0.5, 0.1667, 0.4588], ["Si", 0.6667, 0.5, 0.4588], ["Si", 0.8333, 0.8333, 0.4588], ["Si", 0.6667, 1.0, 0.4588], ["Si", 0.8333, 0.3333, 0.4588], ["Si", 0.0, 0.6667, 0.4588], ["Si", 0.0, 0.1667, 0.4588], ["C", 0.1667, 0.6667, 0.4459], ["C", 0.3333, 0.0, 0.4459], ["C", 0.1667, 0.1667, 0.4459], ["C", 0.3333, 0.5, 0.4459], ["C", 0.5, 0.8333, 0.4459], ["C", 0.5, 0.3333, 0.4459], ["C", 0.6667, 0.6667, 0.4459], ["C", 0.8333, 0.0, 0.4459], ["C", 0.6667, 0.1667, 0.4459], ["C", 0.8333, 0.5, 0.4459], ["C", 0.0, 0.8333, 0.4459], ["C", 0.0, 0.3333, 0.4459], ["Si", 0.1667, 0.6667, 0.4072], ["Si", 0.3333, 0.0, 0.4072], ["Si", 0.1667, 0.1667, 0.4072], ["Si", 0.3333, 0.5, 0.4072], ["Si", 0.5, 0.8333, 0.4072], ["Si", 0.5, 0.3333, 0.4072], ["Si", 0.6667, 0.6667, 0.4072], ["Si", 0.8333, 0.0, 0.4072], ["Si", 0.6667, 0.1667, 0.4072], ["Si", 0.8333, 0.5, 0.4072], ["Si", 0.0, 0.8333, 0.4072], ["Si", 0.0, 0.3333, 0.4072], ["C", 1.0, 0.5, 0.3944], ["C", 0.1667, 0.8333, 0.3944], ["C", 0.0, 0.0, 0.3944], ["C", 0.1667, 0.3333, 0.3944], ["C", 0.3333, 0.6667, 0.3944], ["C", 0.3333, 0.1667, 0.3944], ["C", 0.5, 0.5, 0.3944], ["C", 0.6667, 0.8333, 0.3944], ["C", 0.5, 1.0, 0.3944], ["C", 0.6667, 0.3333, 0.3944], ["C", 0.8333, 0.6667, 0.3944], ["C", 0.8333, 0.1667, 0.3944], ["Si", 1.0, 0.5, 0.3555], ["Si", 0.1667, 0.8333, 0.3555], ["Si", 0.0, 0.0, 0.3555], ["Si", 0.1667, 0.3333, 0.3555], ["Si", 0.3333, 0.6667, 0.3555], ["Si", 0.3333, 0.1667, 0.3555], ["Si", 0.5, 0.5, 0.3555], ["Si", 0.6667, 0.8333, 0.3555], ["Si", 0.5, 1.0, 0.3555], ["Si", 0.6667, 0.3333, 0.3555], ["Si", 0.8333, 0.6667, 0.3555], ["Si", 0.8333, 0.1667, 0.3555], ["C", 0.1667, 0.6667, 0.3426], ["C", 0.3333, 0.0, 0.3426], ["C", 0.1667, 0.1667, 0.3426], ["C", 0.3333, 0.5, 0.3426], ["C", 0.5, 0.8333, 0.3426], ["C", 0.5, 0.3333, 0.3426], ["C", 0.6667, 0.6667, 0.3426], ["C", 0.8333, 0.0, 0.3426], ["C", 0.6667, 0.1667, 0.3426], ["C", 0.8333, 0.5, 0.3426], ["C", 0.0, 0.8333, 0.3426], ["C", 0.0, 0.3333, 0.3426], ["H", 0.1667, 0.6667, 0.3206], ["H", 0.3333, 0.0, 0.3206], ["H", 0.1667, 0.1667, 0.3206], ["H", 0.3333, 0.5, 0.3206], ["H", 0.5, 0.8333, 0.3206], ["H", 0.5, 0.3333, 0.3206], ["H", 0.6667, 0.6667, 0.3206], ["H", 0.8333, 0.0, 0.3206], ["H", 0.6667, 0.1667, 0.3206], ["H", 0.8333, 0.5, 0.3206], ["H", 0.0, 0.8333, 0.3206], ["H", 0.0, 0.3333, 0.3206], ["Si", 0.9934, 0.4966, 0.9973], ["Si", 0.1693, 0.8382, 0.9983], ["Si", 0.0013, 0.0027, 0.9988], ["Si", 0.1671, 0.3334, 0.9985], ["Si", 0.3312, 0.6689, 0.999], ["Si", 0.3358, 0.1706, 0.0002], ["Si", 0.5001, 0.5025, 0.0008], ["Si", 0.6672, 0.8359, 0.001], ["Si", 0.5073, 0.0094, 0.9984], ["Si", 0.666, 0.3391, 0.0016], ["Si", 0.8324, 0.6697, 0.0003], ["Si", 0.8395, 0.1676, 0.9988], ["C", 0.1637, 0.6665, 0.0111], ["C", 0.3371, 0.0035, 0.0122], ["C", 0.1669, 0.1681, 0.0122], ["C", 0.3321, 0.5023, 0.0121], ["C", 0.4986, 0.8364, 0.0119], ["C", 0.4988, 0.3362, 0.0139], ["C", 0.666, 0.6686, 0.0135], ["C", 0.8354, 0.0013, 0.0127], ["C", 0.6726, 0.1719, 0.0123], ["C", 0.8343, 0.5037, 0.013], ["C", 0.0017, 0.837, 0.0123], ["C", 0.0021, 0.3355, 0.012], ["Si", 0.1658, 0.6663, 0.0507], ["Si", 0.3339, 0.0002, 0.0511], ["Si", 0.1663, 0.1667, 0.0513], ["Si", 0.3326, 0.5004, 0.0513], ["Si", 0.4991, 0.8337, 0.0512], ["Si", 0.4995, 0.3337, 0.0521], ["Si", 0.6666, 0.6669, 0.0519], ["Si", 0.8342, 0.0005, 0.0515], ["Si", 0.6679, 0.1673, 0.0513], ["Si", 0.8343, 0.5009, 0.0515], ["Si", 0.0007, 0.8343, 0.0512], ["Si", 0.0004, 0.3341, 0.0509], ["C", 0.1667, 0.5, 0.0644], ["C", 0.3333, 0.8333, 0.0644], ["C", 0.1667, 1.0, 0.0644], ["C", 0.3333, 0.3333, 0.0644], ["C", 0.5, 0.6667, 0.0644], ["C", 0.5, 0.1667, 0.0644], ["C", 0.6667, 0.5, 0.0644], ["C", 0.8333, 0.8333, 0.0644], ["C", 0.6667, 1.0, 0.0644], ["C", 0.8333, 0.3333, 0.0644], ["C", 0.0, 0.6667, 0.0644], ["C", 0.0, 0.1667, 0.0644], ["Si", 0.1667, 0.5, 0.1033], ["Si", 0.3333, 0.8333, 0.1033], ["Si", 0.1667, 1.0, 0.1033], ["Si", 0.3333, 0.3333, 0.1033], ["Si", 0.5, 0.6667, 0.1033], ["Si", 0.5, 0.1667, 0.1033], ["Si", 0.6667, 0.5, 0.1033], ["Si", 0.8333, 0.8333, 0.1033], ["Si", 0.6667, 1.0, 0.1033], ["Si", 0.8333, 0.3333, 0.1033], ["Si", 0.0, 0.6667, 0.1033], ["Si", 0.0, 0.1667, 0.1033], ["C", 0.1667, 0.6667, 0.1162], ["C", 0.3333, 0.0, 0.1162], ["C", 0.1667, 0.1667, 0.1162], ["C", 0.3333, 0.5, 0.1162], ["C", 0.5, 0.8333, 0.1162], ["C", 0.5, 0.3333, 0.1162], ["C", 0.6667, 0.6667, 0.1162], ["C", 0.8333, 0.0, 0.1162], ["C", 0.6667, 0.1667, 0.1162], ["C", 0.8333, 0.5, 0.1162], ["C", 0.0, 0.8333, 0.1162], ["C", 0.0, 0.3333, 0.1162], ["Si", 0.1667, 0.6667, 0.155], ["Si", 0.3333, 0.0, 0.155], ["Si", 0.1667, 0.1667, 0.155], ["Si", 0.3333, 0.5, 0.155], ["Si", 0.5, 0.8333, 0.155], ["Si", 0.5, 0.3333, 0.155], ["Si", 0.6667, 0.6667, 0.155], ["Si", 0.8333, 0.0, 0.155], ["Si", 0.6667, 0.1667, 0.155], ["Si", 0.8333, 0.5, 0.155], ["Si", 0.0, 0.8333, 0.155], ["Si", 0.0, 0.3333, 0.155], ["C", 1.0, 0.5, 0.1677], ["C", 0.1667, 0.8333, 0.1677], ["C", 0.0, 0.0, 0.1677], ["C", 0.1667, 0.3333, 0.1677], ["C", 0.3333, 0.6667, 0.1677], ["C", 0.3333, 0.1667, 0.1677], ["C", 0.5, 0.5, 0.1677], ["C", 0.6667, 0.8333, 0.1677], ["C", 0.5, 1.0, 0.1677], ["C", 0.6667, 0.3333, 0.1677], ["C", 0.8333, 0.6667, 0.1677], ["C", 0.8333, 0.1667, 0.1677], ["Si", 1.0, 0.5, 0.2066], ["Si", 0.1667, 0.8333, 0.2066], ["Si", 0.0, 0.0, 0.2066], ["Si", 0.1667, 0.3333, 0.2066], ["Si", 0.3333, 0.6667, 0.2066], ["Si", 0.3333, 0.1667, 0.2066], ["Si", 0.5, 0.5, 0.2066], ["Si", 0.6667, 0.8333, 0.2066], ["Si", 0.5, 1.0, 0.2066], ["Si", 0.6667, 0.3333, 0.2066], ["Si", 0.8333, 0.6667, 0.2066], ["Si", 0.8333, 0.1667, 0.2066], ["C", 0.1667, 0.6667, 0.2195], ["C", 0.3333, 0.0, 0.2195], ["C", 0.1667, 0.1667, 0.2195], ["C", 0.3333, 0.5, 0.2195], ["C", 0.5, 0.8333, 0.2195], ["C", 0.5, 0.3333, 0.2195], ["C", 0.6667, 0.6667, 0.2195], ["C", 0.8333, 0.0, 0.2195], ["C", 0.6667, 0.1667, 0.2195], ["C", 0.8333, 0.5, 0.2195], ["C", 0.0, 0.8333, 0.2195], ["C", 0.0, 0.3333, 0.2195], ["H", 0.1667, 0.6667, 0.2415], ["H", 0.3333, 0.0, 0.2415], ["H", 0.1667, 0.1667, 0.2415], ["H", 0.3333, 0.5, 0.2415], ["H", 0.5, 0.8333, 0.2415], ["H", 0.5, 0.3333, 0.2415], ["H", 0.6667, 0.6667, 0.2415], ["H", 0.8333, 0.0, 0.2415], ["H", 0.6667, 0.1667, 0.2415], ["H", 0.8333, 0.5, 0.2415], ["H", 0.0, 0.8333, 0.2415], ["H", 0.0, 0.3333, 0.2415], ["Y", 0.7529, 0.2605, 0.9428], ["O", 0.1659, 0.832, 0.5963], ["Zn", 0.1457, 0.4873, 0.9483], ["Zn", 0.7234, 0.6906, 0.8243], ["Y", 0.1593, 0.4062, 0.8595], ["O", 0.166, 0.3296, 0.9647], ["O", 0.0498, 0.4401, 0.8234], ["N", 0.7858, 0.2782, 0.6471], ["O", 0.2565, 0.6516, 0.86], ["O", 0.4427, 0.9186, 0.6448], ["O", 0.5066, 0.0156, 0.5951], ["Zn", 0.308, 0.1597, 0.7463], ["O", 0.9416, 0.8672, 0.6972], ["Y", 0.7418, 0.8371, 0.679], ["N", 0.3942, 0.9316, 0.8133], ["O", 0.1399, 0.8694, 0.856], ["N", 0.3415, 0.623, 0.7719], ["Zn", 0.3234, 0.7623, 0.7935], ["Zn", 0.1452, 0.5858, 0.693], ["Zn", 0.4976, 0.3421, 0.9474], ["O", 0.1827, 0.4405, 0.9091], ["Zn", 0.1863, 0.3051, 0.6838], ["N", 0.7157, 0.8294, 0.8011], ["O", 0.9586, 0.7534, 0.915], ["Zn", 0.506, 0.6693, 0.9501], ["Zn", 0.4741, 0.4174, 0.8077], ["Y", 0.905, 0.0305, 0.7812], ["O", 0.0027, 0.0087, 0.9642], ["N", 0.099, 0.3021, 0.6496], ["Zn", 0.1853, 0.0183, 0.9471], ["O", 0.3805, 0.044, 0.7608], ["N", 0.4923, 0.4953, 0.5977], ["O", 0.662, 0.8386, 0.5964], ["N", 0.8627, 0.4373, 0.7652], ["O", 0.5264, 0.0281, 0.965], ["O", 0.6558, 0.3473, 0.9684], ["N", 0.5585, 0.8615, 0.7004], ["Zn", 0.4947, 0.8087, 0.6216], ["O", 0.4534, 0.1673, 0.8612], ["Y", 0.0591, 0.1939, 0.9253], ["Zn", 0.1602, 0.6645, 0.6189], ["N", 0.1393, 0.7048, 0.7223], ["Zn", 0.0384, 0.0296, 0.7228], ["Zn", 0.6728, 0.1756, 0.6138], ["Zn", 0.5524, 0.0498, 0.7878], ["O", 0.7646, 0.1308, 0.7982], ["N", 0.1738, 0.0789, 0.9072], ["N", 0.6606, 0.4854, 0.8214], ["O", 0.8852, 0.5345, 0.8628], ["Zn", 0.4416, 0.6726, 0.6832], ["O", 0.301, 0.3999, 0.8266], ["O", 0.1205, 0.657, 0.6581], ["Y", 0.3308, 0.0147, 0.6249], ["O", 0.6683, 0.8333, 0.9676], ["N", 0.464, 0.2424, 0.6518], ["Zn", 0.3686, 0.1939, 0.8948], ["O", 0.362, 0.3281, 0.7735], ["Zn", 0.5491, 0.7505, 0.779], ["O", 0.3402, 0.1814, 0.9666], ["Zn", 0.4924, 0.3345, 0.6146], ["Zn", 0.2207, 0.4933, 0.8008], ["O", 0.1029, 0.0217, 0.7626], ["Zn", 0.6657, 0.3505, 0.6547], ["Y", 0.2584, 0.4167, 0.7449], ["Y", 0.6738, 0.3377, 0.8703], ["Y", 0.374, 0.8764, 0.7316], ["N", 0.5533, 0.3571, 0.9081], ["O", 0.6547, 0.329, 0.5953], ["O", 0.7845, 0.0168, 0.6545], ["Y", 0.2034, 0.9587, 0.7959], ["Zn", 0.1631, 0.8795, 0.9012], ["N", 0.2359, 0.2147, 0.7128], ["Zn", 0.8052, 0.1207, 0.8808], ["Zn", 0.7509, 0.4611, 0.7916], ["N", 0.9733, 0.4818, 0.9615], ["N", 0.5498, 0.675, 0.65], ["O", 0.7627, 0.1954, 0.7068], ["Zn", 0.0002, 0.8446, 0.6149], ["O", 0.0782, 0.0572, 0.8179], ["O", 0.2744, 0.5096, 0.7006], ["N", 0.337, 0.8712, 0.9059], ["Zn", 0.8245, 0.0014, 0.616], ["Y", 0.0294, 0.0012, 0.8632], ["O", 0.0013, 0.503, 0.5969], ["O", 0.0124, 0.1944, 0.8712], ["Zn", 0.0332, 0.6253, 0.7551], ["Y", 0.3415, 0.6745, 0.9009], ["Zn", 0.9984, 0.6674, 0.9494], ["O", 0.4994, 0.5029, 0.967], ["O", 0.8309, 0.6763, 0.9669], ["Y", 0.5783, 0.0523, 0.6755], ["O", 0.093, 0.7226, 0.7927], ["N", 0.6335, 0.9719, 0.862], ["Y", 0.1164, 0.8336, 0.6841], ["O", 0.3586, 0.0035, 0.6964], ["N", 0.5697, 0.7005, 0.9111], ["Zn", 0.3575, 0.8935, 0.945], ["O", 0.3268, 0.1672, 0.5949], ["Zn", 0.3544, 0.1853, 0.6854], ["N", 0.992, 0.0069, 0.5987], ["N", 0.3253, 0.6652, 0.6001], ["Zn", 0.8057, 0.3153, 0.7355], ["O", 0.8508, 0.1638, 0.9653], ["O", 0.8788, 0.0398, 0.7382], ["O", 0.1266, 0.9421, 0.6458], ["Zn", 0.6521, 0.6565, 0.617], ["Zn", 0.9668, 0.3542, 0.6229], ["Zn", 0.6751, 0.9513, 0.8255], ["Y", 0.3277, 0.4948, 0.6255], ["Zn", 0.9165, 0.3284, 0.7924], ["O", 0.5618, 0.9245, 0.759], ["Zn", 0.1052, 0.1712, 0.6213], ["Zn", 0.9022, 0.2185, 0.6694], ["O", 0.8292, 0.6792, 0.5982], ["Zn", 0.6758, 0.8421, 0.8825], ["Zn", 0.8701, 0.6771, 0.8814], ["Zn", 0.6941, 0.9899, 0.7281], ["Zn", 0.1935, 0.2371, 0.8], ["Y", 0.0725, 0.6531, 0.8378], ["O", 0.7806, 0.2645, 0.8989], ["O", 0.3318, 0.6662, 0.9638], ["O", 0.8595, 0.0029, 0.9087], ["O", 0.0811, 0.3002, 0.7758], ["Y", 0.4054, 0.9483, 0.8596], ["O", 0.8376, 0.1732, 0.5953], ["O", 0.8122, 0.7938, 0.8607], ["N", 0.1729, 0.8445, 0.9632], ["Y", 0.8222, 0.8343, 0.938], ["O", 0.1663, 0.339, 0.5952], ["Zn", 0.5599, 0.5284, 0.9057]]}, "structure_after_r2scan": {"lattice_angstrom": [[9.228, 5.328, 0.0], [-9.228, 5.328, 0.0], [0.0, 0.0, 48.752]], "sites_fractional": [["Si", 0.9975, 0.4988, 0.563], ["Si", 0.1656, 0.8309, 0.5618], ["Si", 0.9989, 0.0021, 0.5635], ["Si", 0.1664, 0.3349, 0.5622], ["Si", 0.3289, 0.6637, 0.5638], ["Si", 0.33, 0.1661, 0.5616], ["Si", 0.4955, 0.4968, 0.5628], ["Si", 0.6638, 0.8324, 0.5619], ["Si", 0.5003, 0.0024, 0.561], ["Si", 0.6628, 0.3335, 0.562], ["Si", 0.8304, 0.667, 0.5637], ["Si", 0.8341, 0.1674, 0.5612], ["C", 0.164, 0.6646, 0.5496], ["C", 0.3314, 0.9991, 0.5493], ["C", 0.1643, 0.1669, 0.5495], ["C", 0.3318, 0.5005, 0.5493], ["C", 0.4971, 0.8324, 0.5498], ["C", 0.4971, 0.3321, 0.5489], ["C", 0.6644, 0.6657, 0.55], ["C", 0.8315, 0.999, 0.5495], ["C", 0.6674, 0.1685, 0.549], ["C", 0.8315, 0.5009, 0.5504], ["C", 0.9986, 0.8335, 0.5504], ["C", 0.9993, 0.3342, 0.5494], ["Si", 0.1662, 0.6659, 0.5108], ["Si", 0.3328, 0.9997, 0.5104], ["Si", 0.1661, 0.1666, 0.5107], ["Si", 0.3331, 0.5002, 0.5107], ["Si", 0.4991, 0.8325, 0.5107], ["Si", 0.4993, 0.3332, 0.5105], ["Si", 0.6663, 0.6663, 0.5109], ["Si", 0.8331, 0.9996, 0.5106], ["Si", 0.6669, 0.1671, 0.5103], ["Si", 0.8332, 0.5005, 0.511], ["Si", 0.9994, 0.8332, 0.511], ["Si", 0.0001, 0.3338, 0.5106], ["C", 0.1667, 0.5, 0.4977], ["C", 0.3333, 0.8333, 0.4977], ["C", 0.1667, 1.0, 0.4977], ["C", 0.3333, 0.3333, 0.4977], ["C", 0.5, 0.6667, 0.4977], ["C", 0.5, 0.1667, 0.4977], ["C", 0.6667, 0.5, 0.4977], ["C", 0.8333, 0.8333, 0.4977], ["C", 0.6667, 1.0, 0.4977], ["C", 0.8333, 0.3333, 0.4977], ["C", 0.0, 0.6667, 0.4977], ["C", 0.0, 0.1667, 0.4977], ["Si", 0.1667, 0.5, 0.4588], ["Si", 0.3333, 0.8333, 0.4588], ["Si", 0.1667, 1.0, 0.4588], ["Si", 0.3333, 0.3333, 0.4588], ["Si", 0.5, 0.6667, 0.4588], ["Si", 0.5, 0.1667, 0.4588], ["Si", 0.6667, 0.5, 0.4588], ["Si", 0.8333, 0.8333, 0.4588], ["Si", 0.6667, 1.0, 0.4588], ["Si", 0.8333, 0.3333, 0.4588], ["Si", 0.0, 0.6667, 0.4588], ["Si", 0.0, 0.1667, 0.4588], ["C", 0.1667, 0.6667, 0.4459], ["C", 0.3333, 0.0, 0.4459], ["C", 0.1667, 0.1667, 0.4459], ["C", 0.3333, 0.5, 0.4459], ["C", 0.5, 0.8333, 0.4459], ["C", 0.5, 0.3333, 0.4459], ["C", 0.6667, 0.6667, 0.4459], ["C", 0.8333, 0.0, 0.4459], ["C", 0.6667, 0.1667, 0.4459], ["C", 0.8333, 0.5, 0.4459], ["C", 0.0, 0.8333, 0.4459], ["C", 0.0, 0.3333, 0.4459], ["Si", 0.1667, 0.6667, 0.4072], ["Si", 0.3333, 0.0, 0.4072], ["Si", 0.1667, 0.1667, 0.4072], ["Si", 0.3333, 0.5, 0.4072], ["Si", 0.5, 0.8333, 0.4072], ["Si", 0.5, 0.3333, 0.4072], ["Si", 0.6667, 0.6667, 0.4072], ["Si", 0.8333, 0.0, 0.4072], ["Si", 0.6667, 0.1667, 0.4072], ["Si", 0.8333, 0.5, 0.4072], ["Si", 0.0, 0.8333, 0.4072], ["Si", 0.0, 0.3333, 0.4072], ["C", 1.0, 0.5, 0.3944], ["C", 0.1667, 0.8333, 0.3944], ["C", 0.0, 0.0, 0.3944], ["C", 0.1667, 0.3333, 0.3944], ["C", 0.3333, 0.6667, 0.3944], ["C", 0.3333, 0.1667, 0.3944], ["C", 0.5, 0.5, 0.3944], ["C", 0.6667, 0.8333, 0.3944], ["C", 0.5, 1.0, 0.3944], ["C", 0.6667, 0.3333, 0.3944], ["C", 0.8333, 0.6667, 0.3944], ["C", 0.8333, 0.1667, 0.3944], ["Si", 1.0, 0.5, 0.3555], ["Si", 0.1667, 0.8333, 0.3555], ["Si", 0.0, 0.0, 0.3555], ["Si", 0.1667, 0.3333, 0.3555], ["Si", 0.3333, 0.6667, 0.3555], ["Si", 0.3333, 0.1667, 0.3555], ["Si", 0.5, 0.5, 0.3555], ["Si", 0.6667, 0.8333, 0.3555], ["Si", 0.5, 1.0, 0.3555], ["Si", 0.6667, 0.3333, 0.3555], ["Si", 0.8333, 0.6667, 0.3555], ["Si", 0.8333, 0.1667, 0.3555], ["C", 0.1667, 0.6667, 0.3426], ["C", 0.3333, 0.0, 0.3426], ["C", 0.1667, 0.1667, 0.3426], ["C", 0.3333, 0.5, 0.3426], ["C", 0.5, 0.8333, 0.3426], ["C", 0.5, 0.3333, 0.3426], ["C", 0.6667, 0.6667, 0.3426], ["C", 0.8333, 0.0, 0.3426], ["C", 0.6667, 0.1667, 0.3426], ["C", 0.8333, 0.5, 0.3426], ["C", 0.0, 0.8333, 0.3426], ["C", 0.0, 0.3333, 0.3426], ["H", 0.1667, 0.6667, 0.3206], ["H", 0.3333, 0.0, 0.3206], ["H", 0.1667, 0.1667, 0.3206], ["H", 0.3333, 0.5, 0.3206], ["H", 0.5, 0.8333, 0.3206], ["H", 0.5, 0.3333, 0.3206], ["H", 0.6667, 0.6667, 0.3206], ["H", 0.8333, 0.0, 0.3206], ["H", 0.6667, 0.1667, 0.3206], ["H", 0.8333, 0.5, 0.3206], ["H", 0.0, 0.8333, 0.3206], ["H", 0.0, 0.3333, 0.3206], ["Si", 0.9937, 0.4933, 0.9978], ["Si", 0.1701, 0.8346, 0.9986], ["Si", 0.0019, 0.9993, 0.9992], ["Si", 0.1682, 0.3305, 0.9995], ["Si", 0.332, 0.6656, 0.9992], ["Si", 0.3357, 0.1674, 0.0004], ["Si", 0.5007, 0.4987, 0.001], ["Si", 0.6686, 0.8337, 0.0009], ["Si", 0.508, 0.0068, 0.9986], ["Si", 0.6668, 0.3363, 0.0016], ["Si", 0.8329, 0.6665, 0.0006], ["Si", 0.8408, 0.165, 0.999], ["C", 0.1647, 0.6637, 0.0112], ["C", 0.3376, 0.0011, 0.0122], ["C", 0.1673, 0.1649, 0.0125], ["C", 0.3334, 0.5001, 0.0124], ["C", 0.4998, 0.8341, 0.0117], ["C", 0.4993, 0.3329, 0.0139], ["C", 0.6665, 0.6662, 0.0135], ["C", 0.836, 0.9989, 0.0127], ["C", 0.6736, 0.1696, 0.0123], ["C", 0.8343, 0.5009, 0.0132], ["C", 0.0024, 0.8341, 0.0124], ["C", 0.0026, 0.3327, 0.0123], ["Si", 0.1659, 0.6657, 0.0508], ["Si", 0.3341, 0.9999, 0.0511], ["Si", 0.1663, 0.1659, 0.0514], ["Si", 0.3329, 0.5001, 0.0514], ["Si", 0.4992, 0.8333, 0.0511], ["Si", 0.4996, 0.3331, 0.0521], ["Si", 0.6666, 0.6664, 0.0519], ["Si", 0.8342, 1.0, 0.0515], ["Si", 0.6681, 0.167, 0.0513], ["Si", 0.8341, 0.5003, 0.0516], ["Si", 0.0007, 0.8338, 0.0512], ["Si", 0.0003, 0.3335, 0.0511], ["C", 0.1667, 0.5, 0.0644], ["C", 0.3333, 0.8333, 0.0644], ["C", 0.1667, 1.0, 0.0644], ["C", 0.3333, 0.3333, 0.0644], ["C", 0.5, 0.6667, 0.0644], ["C", 0.5, 0.1667, 0.0644], ["C", 0.6667, 0.5, 0.0644], ["C", 0.8333, 0.8333, 0.0644], ["C", 0.6667, 1.0, 0.0644], ["C", 0.8333, 0.3333, 0.0644], ["C", 0.0, 0.6667, 0.0644], ["C", 0.0, 0.1667, 0.0644], ["Si", 0.1667, 0.5, 0.1033], ["Si", 0.3333, 0.8333, 0.1033], ["Si", 0.1667, 1.0, 0.1033], ["Si", 0.3333, 0.3333, 0.1033], ["Si", 0.5, 0.6667, 0.1033], ["Si", 0.5, 0.1667, 0.1033], ["Si", 0.6667, 0.5, 0.1033], ["Si", 0.8333, 0.8333, 0.1033], ["Si", 0.6667, 1.0, 0.1033], ["Si", 0.8333, 0.3333, 0.1033], ["Si", 0.0, 0.6667, 0.1033], ["Si", 0.0, 0.1667, 0.1033], ["C", 0.1667, 0.6667, 0.1162], ["C", 0.3333, 0.0, 0.1162], ["C", 0.1667, 0.1667, 0.1162], ["C", 0.3333, 0.5, 0.1162], ["C", 0.5, 0.8333, 0.1162], ["C", 0.5, 0.3333, 0.1162], ["C", 0.6667, 0.6667, 0.1162], ["C", 0.8333, 0.0, 0.1162], ["C", 0.6667, 0.1667, 0.1162], ["C", 0.8333, 0.5, 0.1162], ["C", 0.0, 0.8333, 0.1162], ["C", 0.0, 0.3333, 0.1162], ["Si", 0.1667, 0.6667, 0.155], ["Si", 0.3333, 0.0, 0.155], ["Si", 0.1667, 0.1667, 0.155], ["Si", 0.3333, 0.5, 0.155], ["Si", 0.5, 0.8333, 0.155], ["Si", 0.5, 0.3333, 0.155], ["Si", 0.6667, 0.6667, 0.155], ["Si", 0.8333, 0.0, 0.155], ["Si", 0.6667, 0.1667, 0.155], ["Si", 0.8333, 0.5, 0.155], ["Si", 0.0, 0.8333, 0.155], ["Si", 0.0, 0.3333, 0.155], ["C", 1.0, 0.5, 0.1677], ["C", 0.1667, 0.8333, 0.1677], ["C", 0.0, 0.0, 0.1677], ["C", 0.1667, 0.3333, 0.1677], ["C", 0.3333, 0.6667, 0.1677], ["C", 0.3333, 0.1667, 0.1677], ["C", 0.5, 0.5, 0.1677], ["C", 0.6667, 0.8333, 0.1677], ["C", 0.5, 1.0, 0.1677], ["C", 0.6667, 0.3333, 0.1677], ["C", 0.8333, 0.6667, 0.1677], ["C", 0.8333, 0.1667, 0.1677], ["Si", 1.0, 0.5, 0.2066], ["Si", 0.1667, 0.8333, 0.2066], ["Si", 0.0, 0.0, 0.2066], ["Si", 0.1667, 0.3333, 0.2066], ["Si", 0.3333, 0.6667, 0.2066], ["Si", 0.3333, 0.1667, 0.2066], ["Si", 0.5, 0.5, 0.2066], ["Si", 0.6667, 0.8333, 0.2066], ["Si", 0.5, 1.0, 0.2066], ["Si", 0.6667, 0.3333, 0.2066], ["Si", 0.8333, 0.6667, 0.2066], ["Si", 0.8333, 0.1667, 0.2066], ["C", 0.1667, 0.6667, 0.2195], ["C", 0.3333, 0.0, 0.2195], ["C", 0.1667, 0.1667, 0.2195], ["C", 0.3333, 0.5, 0.2195], ["C", 0.5, 0.8333, 0.2195], ["C", 0.5, 0.3333, 0.2195], ["C", 0.6667, 0.6667, 0.2195], ["C", 0.8333, 0.0, 0.2195], ["C", 0.6667, 0.1667, 0.2195], ["C", 0.8333, 0.5, 0.2195], ["C", 0.0, 0.8333, 0.2195], ["C", 0.0, 0.3333, 0.2195], ["H", 0.1667, 0.6667, 0.2415], ["H", 0.3333, 0.0, 0.2415], ["H", 0.1667, 0.1667, 0.2415], ["H", 0.3333, 0.5, 0.2415], ["H", 0.5, 0.8333, 0.2415], ["H", 0.5, 0.3333, 0.2415], ["H", 0.6667, 0.6667, 0.2415], ["H", 0.8333, 0.0, 0.2415], ["H", 0.6667, 0.1667, 0.2415], ["H", 0.8333, 0.5, 0.2415], ["H", 0.0, 0.8333, 0.2415], ["H", 0.0, 0.3333, 0.2415], ["Y", 0.7425, 0.2423, 0.9429], ["O", 0.1675, 0.8278, 0.5961], ["Zn", 0.1401, 0.4752, 0.9494], ["Zn", 0.734, 0.6616, 0.8249], ["Y", 0.168, 0.383, 0.8615], ["O", 0.1684, 0.3247, 0.9657], ["O", 0.0623, 0.4203, 0.8247], ["N", 0.787, 0.2666, 0.6476], ["O", 0.2635, 0.6295, 0.8616], ["O", 0.4391, 0.905, 0.6444], ["O", 0.5071, 0.0116, 0.5951], ["Zn", 0.307, 0.1238, 0.7464], ["O", 0.9425, 0.8343, 0.6979], ["Y", 0.7511, 0.8176, 0.6772], ["N", 0.392, 0.9009, 0.8136], ["O", 0.1329, 0.8395, 0.8588], ["N", 0.3492, 0.5901, 0.7734], ["Zn", 0.327, 0.7325, 0.7933], ["Zn", 0.1572, 0.5591, 0.693], ["Zn", 0.4978, 0.3344, 0.9479], ["O", 0.1761, 0.4178, 0.91], ["Zn", 0.1932, 0.2819, 0.6846], ["N", 0.7267, 0.8005, 0.8012], ["O", 0.9635, 0.7448, 0.9152], ["Zn", 0.5099, 0.6645, 0.9514], ["Zn", 0.484, 0.3876, 0.8084], ["Y", 0.9161, 0.0054, 0.7815], ["O", 0.0038, 0.0022, 0.9643], ["N", 0.1054, 0.2925, 0.6514], ["Zn", 0.1896, 0.0081, 0.947], ["O", 0.3809, 0.0098, 0.7607], ["N", 0.49, 0.4908, 0.5979], ["O", 0.661, 0.8332, 0.5965], ["N", 0.8768, 0.4057, 0.7658], ["O", 0.5286, 0.0247, 0.965], ["O", 0.6572, 0.3416, 0.9683], ["N", 0.5681, 0.8358, 0.7006], ["Zn", 0.4912, 0.8279, 0.6145], ["O", 0.4594, 0.145, 0.8618], ["Y", 0.0587, 0.1802, 0.9292], ["Zn", 0.1594, 0.6583, 0.6185], ["N", 0.1486, 0.6774, 0.7223], ["Zn", 0.0388, 0.9971, 0.7229], ["Zn", 0.6766, 0.1765, 0.6134], ["Zn", 0.5593, 0.0136, 0.7895], ["O", 0.7703, 0.1024, 0.7988], ["N", 0.1788, 0.0709, 0.9075], ["N", 0.673, 0.4565, 0.8214], ["O", 0.8939, 0.5113, 0.8634], ["Zn", 0.4558, 0.6386, 0.6859], ["O", 0.3147, 0.3758, 0.829], ["O", 0.1276, 0.629, 0.6584], ["Y", 0.3291, 0.0088, 0.6255], ["O", 0.6725, 0.8312, 0.9673], ["N", 0.4587, 0.2269, 0.652], ["Zn", 0.375, 0.1782, 0.8951], ["O", 0.363, 0.289, 0.7757], ["Zn", 0.5566, 0.7211, 0.7799], ["O", 0.3382, 0.1752, 0.9666], ["Zn", 0.4899, 0.3306, 0.6155], ["Zn", 0.2324, 0.4673, 0.8031], ["O", 0.0991, 0.9802, 0.7617], ["Zn", 0.6592, 0.3292, 0.656], ["Y", 0.2606, 0.3799, 0.7473], ["Y", 0.6785, 0.3188, 0.8709], ["Y", 0.3826, 0.8507, 0.7314], ["N", 0.5594, 0.3425, 0.9087], ["O", 0.6518, 0.3249, 0.5956], ["O", 0.7819, 0.0009, 0.6544], ["Y", 0.2051, 0.9283, 0.7951], ["Zn", 0.1719, 0.8695, 0.9016], ["N", 0.2379, 0.1864, 0.714], ["Zn", 0.81, 0.1015, 0.8798], ["Zn", 0.7635, 0.434, 0.7913], ["N", 0.9709, 0.4738, 0.962], ["N", 0.5597, 0.6394, 0.6531], ["O", 0.773, 0.1735, 0.7056], ["Zn", 0.001, 0.8388, 0.6146], ["O", 0.0809, 0.0221, 0.8182], ["O", 0.2836, 0.4828, 0.7034], ["N", 0.3439, 0.857, 0.9065], ["Zn", 0.8255, 0.9951, 0.6158], ["Y", 0.0241, 0.9776, 0.8656], ["O", 0.9991, 0.4996, 0.597], ["O", 0.0042, 0.1704, 0.8643], ["Zn", 0.045, 0.596, 0.7554], ["Y", 0.3404, 0.6555, 0.9034], ["Zn", 0.9994, 0.6594, 0.9498], ["O", 0.4989, 0.4954, 0.9672], ["O", 0.8321, 0.6708, 0.9671], ["Y", 0.5865, 0.025, 0.675], ["O", 0.0973, 0.692, 0.793], ["N", 0.6379, 0.9484, 0.8614], ["Y", 0.1213, 0.8047, 0.6845], ["O", 0.3655, 0.9791, 0.6966], ["N", 0.571, 0.6847, 0.9122], ["Zn", 0.3591, 0.8799, 0.9461], ["O", 0.3264, 0.1621, 0.5954], ["Zn", 0.3591, 0.1619, 0.6865], ["N", 0.9953, 0.0036, 0.5992], ["N", 0.3242, 0.6606, 0.5993], ["Zn", 0.8202, 0.2835, 0.736], ["O", 0.8537, 0.1592, 0.9653], ["O", 0.8938, 0.034, 0.7386], ["O", 0.1232, 0.9119, 0.6468], ["Zn", 0.6521, 0.6461, 0.6175], ["Zn", 0.9637, 0.3507, 0.6231], ["Zn", 0.6881, 0.9205, 0.8262], ["Y", 0.3327, 0.4982, 0.6262], ["Zn", 0.9266, 0.3003, 0.7948], ["O", 0.5683, 0.8942, 0.7593], ["Zn", 0.1069, 0.1718, 0.6207], ["Zn", 0.9067, 0.2082, 0.6697], ["O", 0.8288, 0.6755, 0.5981], ["Zn", 0.6736, 0.818, 0.8826], ["Zn", 0.8843, 0.6579, 0.8817], ["Zn", 0.7037, 0.9582, 0.7285], ["Zn", 0.2007, 0.2098, 0.8046], ["Y", 0.0824, 0.631, 0.8388], ["O", 0.779, 0.239, 0.8992], ["O", 0.3323, 0.66, 0.9636], ["O", 0.8732, 0.9906, 0.9071], ["O", 0.0888, 0.2695, 0.7789], ["Y", 0.4137, 0.9262, 0.8601], ["O", 0.8374, 0.168, 0.5955], ["O", 0.8094, 0.7639, 0.8615], ["N", 0.1744, 0.8365, 0.9634], ["Y", 0.8236, 0.8222, 0.9381], ["O", 0.1662, 0.3397, 0.5959], ["Zn", 0.5655, 0.5142, 0.9062]]}, "definitions": "The barrier for holes is the channel's valence edge less the insulator's, and that for electrons is the insulator's conduction edge less the channel's. By our own rule, the glass's valence edge passes over one filled level for every 20 anions, which in oxides usually puts it 0.2 to 0.7 eV under the highest, and with nitrogen can put it further. Its conduction edge passes over up to as many empty levels that are spread over fewer than ten atoms.", "notes_on_the_results": {"known_limit": "Against 12 measured cases on GaN and SiC, ten of this method's conduction edges were within about 0.8 eV, as often high as low. MgO's was about 3 eV too low, and that of an oxide of Al and Ti 1.5 eV too high. So a change in the barrier for electrons between insulators was no better than predicting none. "}, "run_times": ["r²SCAN and HSE06 on the channel's crystal (8 atoms): 8 s on 16 vCPUs (Intel Xeon).", "melt, quench and vibrations of the glass with PET-MAD, 6 runs (126 atoms): 3,114 to 3,399 s each on 4 vCPUs (AMD EPYC).", "r²SCAN relaxation of the glass in the DFT code, 6 runs (126 atoms): 199 to 712 s each on 16 vCPUs (AMD EPYC, Intel Xeon).", "levels of the glass in the DFT code, once with HSE06 and twice with dielectric-dependent PBE0, 6 runs (126 atoms): 423 to 978 s each on 16 vCPUs (AMD EPYC, Intel Xeon).", "melt and quench of the insulator on the channel with PET-MAD, 10 runs (298 atoms): 937 to 2,145 s each on 16 vCPUs (AMD EPYC).", "r²SCAN relaxation of the stack in the DFT code, 10 runs (394 atoms): 238 to 745 s each on 16 vCPUs (AMD EPYC, Intel Xeon)."]}